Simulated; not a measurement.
{"formula": "Cs2SbAs2", "space_group": "Fmmm", "property": "Mössbauer parameters", "of": {"nucleus": "121Sb"}, "method": {"name": "r²SCAN+rVV10", "program": "dft", "known_error": "In our tests its isomer shifts missed 16 measured ones by 0.5 mm/s on average, and its quadrupole couplings missed 83 measured ones of various elements, three of them Sb's, by 10% in the median."}, "notes": ["The parameters are for atoms at rest. Velocities are for the γ ray of 37.13 keV. The coupling is eQVzz, for the ground level's tabulated quadrupole moment Q of −543 mb (Stone, IAEA, INDC(NDS)-0833, 2021).", "The isomer shift is against InSb, from the density at the nucleus by a straight line that is fitted to the measured shifts of 16 sites. In our tests that line put InSb itself at +0.47 mm/s, and not at zero. How well it ranks similar crystals hasn't been tested.", "Spin–orbit coupling is left out, which can move the gradients at and beside Sb. In our tests it moved some heavy elements' by next to nothing, and Bi's in Bi₂Se₃ by over half."], "caution": "The crystal's structure or ground state is in some doubt; see the notes after the results.", "values": {"sites": {"Sb": {"isomer_shift_mm_per_s": -0.74, "quadrupole_coupling_mm_per_s": 13.81, "Vzz_1e21_V_per_m2": -31.5, "asymmetry": 0.51, "Vzz_axis": "along b"}}}, "structure": {"cell": {"a": 9.952, "b": 10.698, "c": 15.672}, "sites": [["Cs", "8f", 0.25, 0.25, 0.25], ["Cs", "8h", 0, 0.2268, 0], ["Sb", "8i", 0, 0, 0.3395], ["As", "16n", 0.2224, 0, 0.4242]], "relaxed_in": "r²SCAN+rVV10", "starting_structure": "a calculated one, made by putting other elements into a structure from the Materials Project or the Crystallography Open Database and relaxing it with the learned potential PET-OMat"}, "ground_state": {"method": "r²SCAN+rVV10", "program": "dft", "energy_above_hull_meV_per_atom": 16, "magnetic_order": "none"}, "notes_on_the_results": {"notes": ["By Löwdin's projections, Sb's valence shell holds 1.62 s and 3.31 p electrons, of which the p orbital along the axis of Vzz holds 1.36 electrons, and the two across it 0.98 each on average. These counts move charge from anions to cations, so they compare only between sites with like neighbours, and to about 0.03 electron. In our tests such counts followed large changes of a gradient, but not always those of about 10%. In a few test crystals an s electron was worth about −19 mm/s of shift, and a p electron +1.", "The remaining notes are on the crystal's structure and ground state.", "In r²SCAN+rVV10, a gap as narrow as this crystal's is often half the real one, or less."]}, "run_times": {"this_property": ["r²SCAN+rVV10 single point with electric field gradients (10 atoms, 96 k-points): 22 s on 4 vCPUs (Intel Xeon).", "r²SCAN+rVV10 single point (10 atoms, 96 k-points): 30 s on 4 vCPUs (Intel Xeon).", "Together these used 3.5 vCPU-minutes."]}}